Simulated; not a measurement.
{"formula": "HgPdIr2O6", "space_group": "Cmmm", "property": "band gap", "method": {"name": "HSE06, without phonons or spin–orbit coupling", "program": "dft", "known_error": "In our tests HSE06 closed several narrow gaps, of up to 0.3 eV, and an optical one of 0.75 eV. A zero can also be false where the real crystal has a lower symmetry."}, "notes": ["The calculation keeps the crystal's symmetry, so it could miss a gap that needs orbitals or charges to order, or atoms to pair."], "caution": "The crystal's structure or ground state is in some doubt; see the notes after the results.", "structure": {"cell": {"a": 7.185, "b": 10.555, "c": 3.122}, "sites": [["Hg", "2a", 0, 0, 0], ["Pd", "2b", 0.5, 0, 0], ["Ir", "4f", 0.25, 0.25, 0.5], ["O", "4j", 0, 0.1831, 0.5], ["O", "8p", 0.2036, 0.3676, 0]], "relaxed_in": "r²SCAN", "starting_structure": "a calculated one from the Open Quantum Materials Database"}, "values": {"band_gap_eV": 0.0, "band_gap_with_spin_orbit_eV": null}, "ground_state": {"method": "r²SCAN", "program": "dft", "energy_above_hull_meV_per_atom": 31, "band_gap_eV": 0.0, "band_gap_with_spin_orbit_eV": 0.0, "magnetic_order": "none"}, "notes_on_the_results": {"notes": ["HSE06 with spin–orbit coupling wasn't run, since so plain a metal would have no gap with it either.", "The remaining notes are on the crystal's structure and ground state.", "Spin–orbit coupling takes the ground state's density of states at the Fermi level from 0.51 to 0.30 per eV per atom. So large a change may come from a sharp peak, and is then unreliable."]}, "run_times": {"this_property": ["HSE06 single point with band energies (10 atoms, 150 k-points, bands at 11 k-points): 26 s on 16 vCPUs (Intel Xeon).", "HSE06 single point (10 atoms, 150 k-points): 21 s on 16 vCPUs (Intel Xeon).", "Together these used 13 vCPU-minutes."]}}